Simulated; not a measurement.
{"material": "amorphous SiO₂/largely crystalline HfO₂ with an oxide layer of 75% P and 25% Sr", "family": "dipole layers between amorphous silica and largely crystalline hafnia", "design": {"dopant": "Sr", "codopant": "P", "share": 75}, "added_cations_1e14_per_cm2": {"P": 5.44, "Sr": 1.81}, "method": "Learned potentials made this structure. NEP89 quenched the two films, and PET-MAD relaxed them, and then, with every mass set to 25 u, melted the middle of the stack at 5000 K, held it at 3200 K for 4.5 ps, cooled it to 1400 K in 9 ps and then to 100 K, and relaxed it. r²SCAN at 500 eV (PAW, Γ point, dipole correction) then relaxed it for up to 12 steps, towards 0.12 eV/Å. Atoms tagged 0 stayed where the potentials put them, and those tagged 2 moved as one body. The undoped stacks' and crystalline oxides' values were calculated beforehand in the DFT code, with the same PAW files. A threshold shift is the vacuum step of a blank, which is the same stack with a layer of HfO₂, less this stack's. In trials with P alone, no chain of bonds joined the silica to the hafnia in 3 of 16 cells. The shift of such a cell is that of two separate faces with the oxide between them, and not of a bonded gate stack.", "check_against_measurements": "This method missed its check: for six elements, differences between mean shifts were 0.32 V off, where 0.25 was allowed and predicting no change gives 0.44. That supports a large change's direction, and not its size. The other quantities are unchecked. No measured shift was compared for P. Measured with Sr alone, in other stacks: the most negative of five caps of unknown dose (Kirsch et al., Applied Physics Letters, 2008), whose shifts were 0.25 to 0.6 V in size (Sivasubramani et al., VLSI Symposium 2007).", "limits": "There is no silicon channel, gate metal or fixed charge, and the layer was put at the interface by hand. The potentials have no explicit long-range electrostatics. PET-MAD's energies favour large dipoles more than r²SCAN's do, so it probably exaggerates differences between layers. The slab's free faces can set its gap. The melt's height is fixed by an assumed volume for each oxide, which the added thickness mostly repeats.", "note": "This is one small glass. Its step scatters from glass to glass by 0.6 to 1.2 V, depending on the layer, so only the mean of many is a prediction. A state's shares are as the DFT code divides it among the atoms, and another division would give other shares.", "zero_of_the_shifts": "The blank only adds HfO₂ to HfO₂, which should shift nothing, yet its vacuum step lies 0.26 ± 0.05 V from that of the stack with no layer, for an unknown cause. So the zero of these shifts is unsure by about that much, and those from the blank were mostly more negative than the measured ones.", "threshold_shift_of_all_cells_V": {"mean": -0.526, "standard_error": 0.096, "cells": 126, "mean_from_the_stack_with_no_layer": -0.262}, "r2SCAN": {"vacuum_step_hafnia_less_silica_eV": -1.06, "slab_gap_eV": 4.016, "highest_filled_state_shares": {"Si": 0.03, "O": 0.94, "Hf": 0.0, "P": 0.02, "Sr": 0.01}, "lowest_empty_state_shares": {"Si": 0.0, "O": 0.4, "Hf": 0.6, "P": 0.0, "Sr": 0.0}, "threshold_shift_V": -0.772, "largest_force_left_eV_per_angstrom": 0.07, "dopants": {"P": {"effective_coordination_number": 3.87, "oxygen_bond_angstrom": 1.533, "share_of_its_oxygens_on_Si": 0.27, "share_of_its_oxygens_on_Hf": 0.41}, "Sr": {"effective_coordination_number": 3.87, "oxygen_bond_angstrom": 2.429, "share_of_its_oxygens_on_Si": 0.14, "share_of_its_oxygens_on_Hf": 0.29}}, "Si_O_Si_bridges": 44, "oxygens_on_one_Si": 8, "O_O_bonds": 0}, "structure_from_the_learned_potentials": {"cell_angstrom": [10.5, 10.5, 30.0], "elements": "Si O O O O Si O Si O O O O O O O O Si O O O O Si Si O Si Si Si Si O O O O O O O O O Si O O O Si Si O O O Si O Si Si Si Si O O Si O O O O O O O Si Si O O Si Si O Si O O Hf O O O Hf O O Hf O Hf Hf Hf O O O Hf Hf Hf O O O O O O O O O O O Hf O Hf Hf O O O Hf Hf O Hf O Hf O O O O O Hf Hf O O O O O Hf O O O O Hf Hf O Hf O O O O O O O Hf Hf O O O O O O P O O O P O P P Sr O O O O P O O Sr P O", "tags": "1111100110011010000000000111011101111111110010011001101101101011000000012121111111212112121212121221222211211111112122222122211122122111222212221111111111111111111111111", "positions_angstrom": [[1.234, 0.202, 11.611], [4.92, 4.873, 11.428], [8.882, 1.034, 10.806], [2.075, 6.851, 12.151], [4.163, 0.225, 10.328], [8.188, 0.898, 6.785], [1.486, 5.811, 5.136], [4.045, 0.747, 11.846], [9.854, 6.743, 11.634], [5.612, 6.841, 7.132], [10.018, 4.666, 8.395], [9.529, 3.571, 11.082], [5.543, 3.433, 13.773], [2.063, 1.444, 7.756], [8.808, 9.016, 10.262], [3.98, 1.221, 5.807], [5.26, 0.381, 6.378], [0.76, 6.857, 7.451], [5.217, 0.581, 7.978], [10.128, 4.132, 5.889], [8.543, 2.496, 7.111], [6.962, 6.324, 7.931], [1.515, 7.2, 6.045], [6.756, 0.891, 5.973], [4.861, 9.972, 9.086], [0.81, 6.058, 11.379], [10.061, 2.147, 10.647], [5.923, 3.232, 15.316], [9.312, 0.175, 5.81], [4.028, 2.36, 11.938], [7.249, 6.356, 11.404], [4.002, 7.213, 16.013], [3.102, 7.544, 6.259], [10.415, 9.889, 12.203], [7.069, 3.709, 11.25], [2.648, 0.083, 12.389], [6.272, 9.428, 9.674], [8.351, 3.497, 12.274], [1.399, 10.334, 10.019], [0.028, 1.899, 9.114], [6.39, 5.456, 9.198], [4.509, 3.782, 12.571], [1.259, 4.335, 5.849], [4.125, 8.691, 8.393], [1.262, 5.786, 9.843], [7.865, 5.227, 7.065], [2.407, 1.551, 6.125], [8.178, 7.431, 13.647], [8.482, 6.35, 12.432], [0.943, 5.465, 8.272], [9.067, 4.085, 7.144], [7.732, 9.15, 9.06], [7.008, 7.317, 15.904], [0.387, 9.993, 7.675], [8.959, 10.076, 11.452], [8.564, 4.903, 13.101], [1.448, 0.438, 5.43], [8.333, 2.224, 13.176], [3.357, 4.566, 13.389], [7.754, 7.709, 8.364], [0.803, 1.761, 11.633], [8.077, 10.421, 8.13], [6.404, 5.11, 10.779], [2.169, 5.608, 13.238], [0.643, 8.482, 5.492], [5.111, 9.277, 6.053], [0.287, 9.986, 6.052], [4.492, 8.036, 6.937], [2.027, 2.975, 5.392], [0.948, 0.635, 8.676], [1.867, 4.512, 7.352], [0.928, 4.837, 12.504], [8.51, 9.69, 23.326], [9.098, 8.495, 18.998], [4.629, 9.684, 24.812], [6.241, 2.606, 20.974], [7.453, 9.663, 19.463], [5.949, 1.719, 15.858], [5.894, 5.939, 20.907], [2.366, 6.249, 19.318], [3.987, 7.676, 18.9], [5.021, 0.647, 17.296], [0.675, 0.929, 24.423], [2.09, 9.951, 19.628], [7.394, 0.942, 23.043], [9.005, 6.37, 21.239], [3.755, 0.576, 18.933], [5.926, 0.936, 24.436], [5.069, 7.705, 20.704], [3.267, 6.175, 23.332], [0.699, 9.703, 21.15], [1.82, 9.677, 24.85], [3.348, 6.186, 21.088], [4.629, 6.178, 24.814], [6.523, 7.849, 19.178], [1.821, 6.174, 24.85], [6.243, 0.898, 18.998], [7.074, 6.19, 24.864], [1.824, 2.675, 24.85], [0.777, 5.143, 19.706], [4.679, 4.434, 22.848], [0.677, 7.927, 24.427], [4.675, 0.932, 22.851], [0.676, 4.427, 24.426], [10.055, 0.848, 20.744], [1.139, 1.185, 19.689], [4.632, 2.686, 24.805], [7.266, 4.08, 15.573], [7.608, 2.568, 19.334], [10.036, 8.086, 20.707], [9.052, 2.644, 21.113], [4.832, 0.901, 20.697], [1.271, 7.884, 19.626], [9.667, 4.61, 20.665], [9.922, 0.941, 22.839], [3.65, 2.652, 21.18], [9.926, 7.935, 22.843], [4.679, 7.926, 22.854], [9.879, 9.69, 24.797], [5.926, 4.437, 24.438], [8.512, 6.19, 23.332], [3.407, 10.478, 16.184], [7.397, 7.938, 23.046], [7.075, 2.688, 24.858], [7.072, 9.688, 24.855], [8.658, 9.66, 21.202], [5.006, 4.172, 20.811], [3.466, 9.753, 21.156], [2.148, 0.927, 23.035], [9.88, 6.185, 24.805], [8.161, 4.436, 19.504], [8.51, 2.691, 23.327], [3.265, 9.678, 23.333], [5.996, 9.643, 20.893], [5.536, 7.6, 17.454], [1.52, 9.647, 17.624], [9.924, 4.438, 22.842], [2.153, 7.925, 23.042], [7.397, 4.444, 23.048], [2.149, 4.426, 23.037], [8.74, 0.831, 19.225], [9.882, 2.686, 24.799], [5.928, 7.934, 24.441], [3.265, 2.678, 23.328], [5.574, 3.366, 18.659], [1.916, 8.522, 15.47], [1.83, 6.644, 17.173], [6.049, 9.531, 17.226], [6.452, 9.18, 14.35], [5.848, 5.608, 17.635], [2.506, 7.119, 15.902], [7.671, 9.907, 12.446], [5.337, 0.281, 12.779], [0.99, 0.322, 15.429], [7.63, 8.227, 14.874], [1.984, 6.206, 14.766], [1.946, 10.007, 16.204], [4.933, 4.425, 17.743], [9.887, 7.41, 17.065], [5.56, 8.347, 12.123], [3.639, 4.741, 18.509], [9.725, 3.356, 15.526], [8.236, 2.812, 17.409], [6.194, 9.47, 12.785], [4.677, 3.865, 16.315], [8.972, 5.28, 16.972], [9.205, 1.103, 15.016], [8.657, 3.936, 16.396], [8.752, 9.056, 15.433]]}, "structure_after_r2SCAN": {"cell_angstrom": [10.5, 10.5, 30.0], "elements": "Si O O O O Si O Si O O O O O O O O Si O O O O Si Si O Si Si Si Si O O O O O O O O O Si O O O Si Si O O O Si O Si Si Si Si O O Si O O O O O O O Si Si O O Si Si O Si O O Hf O O O Hf O O Hf O Hf Hf Hf O O O Hf Hf Hf O O O O O O O O O O O Hf O Hf Hf O O O Hf Hf O Hf O Hf O O O O O Hf Hf O O O O O Hf O O O O Hf Hf O Hf O O O O O O O Hf Hf O O O O O O P O O O P O P P Sr O O O O P O O Sr P O", "tags": "1111100110011010000000000111011101111111110010011001101101101011000000012121111111212112121212121221222211211111112122222122211122122111222212221111111111111111111111111", "positions_angstrom": [[1.243, 0.244, 11.605], [4.978, 4.903, 11.414], [8.89, 1.104, 10.782], [2.171, 6.855, 12.095], [4.174, 0.226, 10.332], [8.188, 0.898, 6.785], [1.486, 5.811, 5.136], [4.059, 0.768, 11.843], [9.932, 6.811, 11.583], [5.612, 6.841, 7.132], [10.018, 4.666, 8.395], [9.597, 3.644, 11.045], [5.648, 3.504, 13.722], [2.063, 1.444, 7.756], [8.82, 9.063, 10.259], [3.98, 1.221, 5.807], [5.26, 0.381, 6.378], [0.76, 6.857, 7.451], [5.217, 0.581, 7.978], [10.128, 4.132, 5.889], [8.543, 2.496, 7.111], [6.962, 6.324, 7.931], [1.515, 7.2, 6.045], [6.756, 0.891, 5.973], [4.861, 9.972, 9.086], [0.871, 6.084, 11.367], [10.083, 2.2, 10.621], [6.063, 3.352, 15.26], [9.312, 0.175, 5.81], [4.088, 2.382, 11.91], [7.306, 6.422, 11.373], [4.215, 7.268, 15.957], [3.102, 7.544, 6.259], [10.407, 9.966, 12.208], [7.149, 3.776, 11.26], [2.653, 0.127, 12.384], [6.27, 9.422, 9.674], [8.447, 3.588, 12.266], [1.402, 10.348, 10.022], [0.041, 1.913, 9.094], [6.41, 5.464, 9.199], [4.575, 3.8, 12.546], [1.259, 4.335, 5.849], [4.125, 8.691, 8.393], [1.299, 5.762, 9.835], [7.865, 5.227, 7.065], [2.407, 1.551, 6.125], [8.282, 7.563, 13.567], [8.555, 6.443, 12.385], [0.943, 5.465, 8.272], [9.067, 4.085, 7.144], [7.732, 9.151, 9.062], [7.262, 7.461, 15.89], [0.387, 9.993, 7.675], [8.959, 10.148, 11.431], [8.642, 5.005, 13.07], [1.448, 0.438, 5.43], [8.468, 2.313, 13.164], [3.398, 4.55, 13.349], [7.754, 7.709, 8.364], [0.824, 1.806, 11.608], [8.077, 10.421, 8.13], [6.46, 5.159, 10.782], [2.252, 5.634, 13.208], [0.643, 8.482, 5.492], [5.111, 9.277, 6.053], [0.287, 9.986, 6.052], [4.492, 8.036, 6.937], [2.027, 2.975, 5.392], [0.948, 0.635, 8.676], [1.867, 4.512, 7.352], [0.96, 4.895, 12.53], [8.704, 9.811, 23.24], [9.284, 8.623, 18.889], [4.824, 9.804, 24.726], [6.425, 2.775, 20.87], [7.619, 9.78, 19.344], [6.054, 1.854, 15.833], [6.088, 6.05, 20.849], [2.557, 6.376, 19.25], [4.186, 7.818, 18.821], [5.252, 0.74, 17.282], [0.87, 1.05, 24.337], [2.279, 10.064, 19.553], [7.589, 1.062, 22.957], [9.22, 6.476, 21.143], [3.949, 0.694, 18.863], [6.121, 1.057, 24.35], [5.268, 7.821, 20.64], [3.461, 6.295, 23.246], [0.88, 9.815, 21.052], [2.015, 9.797, 24.764], [3.544, 6.325, 21.012], [4.824, 6.299, 24.728], [6.732, 7.918, 19.137], [2.016, 6.295, 24.764], [6.434, 1.051, 18.963], [7.269, 6.311, 24.778], [2.019, 2.796, 24.764], [1.024, 5.215, 19.642], [4.874, 4.555, 22.762], [0.872, 8.048, 24.341], [4.87, 1.052, 22.765], [0.871, 4.548, 24.34], [10.236, 0.959, 20.65], [1.315, 1.288, 19.582], [4.827, 2.807, 24.719], [7.423, 4.176, 15.49], [7.824, 2.706, 19.236], [10.199, 8.209, 20.61], [9.247, 2.765, 21.022], [5.031, 1.04, 20.626], [1.448, 7.988, 19.548], [9.892, 4.72, 20.585], [10.117, 1.062, 22.753], [3.834, 2.771, 21.097], [10.121, 8.056, 22.757], [4.874, 8.047, 22.768], [10.074, 9.811, 24.711], [6.12, 4.557, 24.352], [8.707, 6.311, 23.246], [3.73, 10.405, 16.152], [7.592, 8.059, 22.96], [7.27, 2.809, 24.772], [7.266, 9.809, 24.769], [8.841, 9.773, 21.106], [5.16, 4.315, 20.71], [3.65, 9.881, 21.076], [2.343, 1.048, 22.949], [10.075, 6.306, 24.719], [8.426, 4.558, 19.377], [8.705, 2.812, 23.241], [3.46, 9.798, 23.247], [6.183, 9.762, 20.792], [5.749, 7.731, 17.42], [1.738, 9.732, 17.531], [10.118, 4.559, 22.756], [2.347, 8.046, 22.956], [7.591, 4.564, 22.962], [2.343, 4.547, 22.951], [8.923, 0.946, 19.129], [10.077, 2.807, 24.713], [6.122, 8.055, 24.355], [3.459, 2.799, 23.242], [5.827, 3.468, 18.514], [2.129, 8.578, 15.394], [2.035, 6.72, 17.117], [6.381, 9.659, 17.278], [6.567, 9.275, 14.358], [6.096, 5.751, 17.573], [2.72, 7.178, 15.844], [7.65, 10.007, 12.383], [5.324, 0.303, 12.806], [1.373, 0.441, 15.321], [7.805, 8.369, 14.819], [2.168, 6.27, 14.72], [2.236, 10.052, 16.126], [5.178, 4.571, 17.675], [10.065, 7.517, 16.973], [5.601, 8.368, 12.187], [3.93, 4.888, 18.524], [9.907, 3.508, 15.377], [8.471, 2.911, 17.292], [6.221, 9.524, 12.806], [4.849, 4.066, 16.242], [9.149, 5.395, 16.841], [9.59, 1.231, 14.909], [8.84, 4.045, 16.275], [8.953, 9.213, 15.295]]}, "run_times": ["melt and quench of 2 cells with the learned potential PET-MAD, 64 runs (169 atoms): 3,320 to 8,867 s each on 4 vCPUs (AMD EPYC).", "r²SCAN relaxation, 127 runs (169 atoms): 142 to 1,340 s each on 16 vCPUs (AMD EPYC, Intel Xeon).", "HSE06 single point, 4 runs (169 atoms): 420 to 1,516 s each on 16 vCPUs (AMD EPYC, Intel Xeon)."]}